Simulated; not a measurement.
{"formula": "SnP2Se6", "space_group": "R3", "property": "lattice thermal conductivity", "of": {"temperature_K": 300}, "method": {"name": "the phonons' Boltzmann equation with three-phonon, four-phonon and isotope scattering, and wave-like tunnelling between branches, on forces from r²SCAN+rVV10", "program": "The DFT code, phono3py 4.13 and FourPhonon 1.3, with our own scripts for the force constants", "known_error": "In our test of r²SCAN+rVV10 near 300 K on 14 crystals of layers or chains, and none of molecules, it was typically a factor of 1.4 from the measured value, and mostly too high."}, "notes": ["The crystal is taken as perfectly ordered, and any mixing of its elements on one kind of site, as in a solid solution, would usually lower the conductivity, and greatly if their masses differ widely.", "The conductivity is a mean over directions, for the perfect lattice as it is at 0 K, whether or not that survives to this temperature.", "The force constants were fitted to the forces in 158 randomly displaced supercells, with Born charges found by perturbation theory with r²SCAN.", "Across weak bonds the value is the least sure: in three layered crystals, other random supercells moved it by 11 to 24%, and the ratio of the best direction to the worst by up to 37%.", "The strongest bonds set the cubic forces' share, which says little of a loosely held atom.", "The carriers' medians are weighted by the heat that each mode carries, and that of the free path needn't be the product of the other two. These medians follow whichever modes still carry the heat, so more scattering can raise them.", "The carriers' speed along a direction is only its part that way, and the figures that name no direction are of the mean.", "Branches are counted from the lowest at each wavevector.", "The phonons' mesh has 1,089 wavevectors, and a listed mode's share of the heat is that of all its equivalent wavevectors together. The modes nearest Γ also stand for the longer waves that the mesh misses, so their shares, and those of the lowest frequencies, depend on the mesh.", "Tunnelling between branches is in the conductivity, and is left out of the shares of the heat and of the medians.", "An element's sites are numbered in the order in which the structure lists them.", "Wavevectors q are in the reciprocal axes of the conventional cell.", "The values leave out spin–orbit coupling."], "caution": "The crystal's structure or ground state is in some doubt; see the notes after the results.", "values": {"conductivity_W_per_m_K": 2.2, "conductivity_by_axis_W_per_m_K": {"a": 2.9, "b": 2.9, "c": 0.8}, "isotopically_pure_conductivity_W_per_m_K": 2.2, "conductivity_in_100_nm_grains_W_per_m_K": 1.4, "conductivity_by_axis_within_one_100_nm_grain_W_per_m_K": {"a": 1.9, "b": 1.9, "c": 0.51}, "frequency_below_which_heat_is_carried_in_100_nm_grains_cm-1": {"50%": 37, "90%": 104}, "percent_of_heat_by_the_lowest_three_branches_in_100_nm_grains": 80, "lattice_thermal_diffusivity_mm2_per_s": 1.5, "isochoric_heat_capacity_MJ_per_m3_K": 1.45, "heat_carriers": {"median_free_path_nm": 46, "median_speed_km_per_s": 1.9, "median_lifetime_ps": 20, "percent_of_heat_capacity_that_carries_half_the_heat": 0.86}, "heat_carriers_along_the_best_direction": {"median_speed_km_per_s": 1.6, "median_lifetime_ps": 20, "percent_of_heat_capacity_that_carries_half_the_heat": 0.56}, "heat_carriers_along_the_worst_direction": {"median_speed_km_per_s": 1.1, "median_lifetime_ps": 28, "percent_of_heat_capacity_that_carries_half_the_heat": 0.22}, "frequency_below_which_heat_is_carried_cm-1": {"50%": 32, "90%": 80}, "percent_of_heat_by_frequency_cm-1": {"0 to 20": 18, "20 to 40": 47, "40 to 60": 22, "60 to 80": 3, "80 to 100": 3, "100 to 120": 4, "over 120": 3}, "percent_of_heat_by_branch": {"1": 23, "2": 26, "3": 38, "4": 1, "5": 1, "6": 2, "7 to 27": 10}, "modes_that_carry_the_most_heat": [{"branch": 3, "at": "q = (1/11, 0, 0)", "equivalent_wavevectors": 6, "frequency_cm-1": 21, "speed_km_per_s": 3.8, "lifetime_ps": 56, "percent_of_heat": 6.5}, {"branch": 3, "at": "q = (1/11, 0, 1/3)", "equivalent_wavevectors": 6, "frequency_cm-1": 23, "speed_km_per_s": 3.5, "lifetime_ps": 37, "percent_of_heat": 3.3}, {"branch": 2, "at": "q = (1/11, 0, 0)", "equivalent_wavevectors": 6, "frequency_cm-1": 13, "speed_km_per_s": 2.3, "lifetime_ps": 74, "percent_of_heat": 3.2}, {"branch": 3, "at": "q = (0, 1/11, 1/3)", "equivalent_wavevectors": 6, "frequency_cm-1": 23, "speed_km_per_s": 3.5, "lifetime_ps": 33, "percent_of_heat": 3.0}, {"branch": 3, "at": "q = (1/11, 1/11, 0)", "equivalent_wavevectors": 6, "frequency_cm-1": 36, "speed_km_per_s": 3.4, "lifetime_ps": 29, "percent_of_heat": 2.1}, {"branch": 3, "at": "q = (1/11, 1/11, 1/3)", "equivalent_wavevectors": 6, "frequency_cm-1": 36, "speed_km_per_s": 3.2, "lifetime_ps": 30, "percent_of_heat": 1.9}, {"branch": 1, "at": "q = (0, 1/11, 1/3)", "equivalent_wavevectors": 6, "frequency_cm-1": 14, "speed_km_per_s": 2.0, "lifetime_ps": 60, "percent_of_heat": 1.8}, {"branch": 1, "at": "q = (1/11, 0, 1/3)", "equivalent_wavevectors": 6, "frequency_cm-1": 14, "speed_km_per_s": 1.9, "lifetime_ps": 61, "percent_of_heat": 1.7}], "heat_capacity_weighted_anharmonic_linewidth_percent_of_frequency": 1.5, "cubic_forces_at_classical_thermal_displacements_percent_of_harmonic": 17, "four_phonon_percent_of_heat_carrying_phonons_scattering": 7, "tunnelling_percent_of_conductivity": 3}, "structure": {"cell": {"a": 6.359, "c": 20.079}, "sites": [["Sn", "3a", 0, 0, 0], ["P", "3a", 0, 0, 0.2758], ["P", "3a", 0, 0, 0.3876], ["Se", "9b", 0.0018, 0.6614, 0.5796], ["Se", "9b", 0.0036, 0.3362, 0.0852]], "relaxed_in": "r²SCAN+rVV10", "starting_structure": "a calculated one, made by putting other elements into a structure from the Materials Project or the Crystallography Open Database and relaxing it with the learned potential PET-OMat"}, "ground_state": {"method": "r²SCAN+rVV10", "program": "dft", "energy_above_hull_meV_per_atom": 0, "magnetic_order": "none"}, "notes_on_the_results": {"notes": ["The conductivity would be 10% higher without four-phonon scattering, and 2% lower in the relaxation-time approximation.", "Our own correction for the longest sound waves, which phono3py's mesh samples poorly, gives 11% of the conductivity.", "The grains' walls are taken to scatter every phonon. The conductivity in grains includes 0.07 W/(m K) of tunnelling, which was calculated again with the walls' scattering added to the modes' widths. The values by axis within one grain include tunnelling.", "Tunnelling isn't calculated again for the mean values without four-phonon scattering and with one isotope of each element, but is held at 0.07 W/(m K).", "By the fitted force constants, the lowest optical mode at Γ is 60 cm⁻¹, with 97% of its kinetic energy on Se (50% on Se2 and 47% on Se1); and the lowest mode of the waves that double the cell, at q = (0, 0, 3/2), is 23 cm⁻¹, moving the atoms mostly perpendicular to c, with 69% of its kinetic energy on Se (35% on Se2 and 34% on Se1) and 21% on Sn. Under 40 cm⁻¹ the fit can be off by tens of cm⁻¹, and can hide a weak instability. A mode can be low because its atoms are heavy, so these shares needn't show which atom is held most loosely.", "A separate calculation of its harmonic spectrum, by frozen waves, found no imaginary mode at its own wavevectors.", "The remaining notes are on the crystal's structure and ground state.", "At its size, the gap in r²SCAN+rVV10 is typically 20 to 40% too narrow, by our tests, and can be under half the real one."]}, "run_times": {"this_property": ["Drawing of randomly displaced supercells: 2 s on 4 vCPUs (AMD EPYC).", "r²SCAN+rVV10 single point, 156 runs: from 7 s (27 atoms, 12 k-points) to 29 s (45 atoms, 18 k-points) on 16 vCPUs (AMD EPYC), summing to 34 min.", "r²SCAN+rVV10 single point, 6 runs (27 atoms, 9 k-points): 22 to 27 s each on 4 vCPUs (AMD EPYC), summing to 2.4 min.", "r²SCAN DFPT permittivity and Born charges with their ground state (9 atoms, 100 k-points, further k-points of its own for the field's response): 49 s on 16 vCPUs (AMD EPYC).", "phono3py and FourPhonon, phonon Boltzmann transport with three-phonon scattering and randomly sampled four-phonon processes, after a fit of force constants to given forces (9 atoms, 1,089 three-phonon q-points): 3.6 min on 16 vCPUs (AMD EPYC).", "Together these used 11 vCPU-hours."]}}